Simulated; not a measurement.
{"formula": "YNi2B2C", "space_group": "I4/mmm", "property": "sound speeds, the Debye temperature, and rough estimates of the thermal conductivity", "method": {"name": "Christoffel's equation for sound, starting from the crystal as relaxed in PBE", "program": "dft", "run_in": "PBE", "by_quantity": ["Debye temperature, longitudinal speed of sound, transverse speed of sound: PBE, from the elastic constants"], "in_general": "The elastic constants, from strained cells in the ground state's own method, give the speeds and the Debye temperature. Cahill's model gives the conductivity of a glass, and Slack's formula a rough one for the crystal, with no scattering calculated and the anharmonicity guessed from Poisson's ratio. In our test on 51 measured crystals, with r²SCAN's elastic constants, Slack's was typically off by a factor of 2.6, either way. The ground state's own program gives the stresses. Our own scripts fit the elastic constants to them, and apply the published formulas."}, "structure": {"cell": {"a": 3.541, "c": 10.426}, "sites": [["Y", "2a", 0, 0, 0], ["Ni", "4d", 0, 0.5, 0.25], ["B", "4e", 0, 0, 0.3566], ["C", "2b", 0, 0, 0.5]], "relaxed_in": "PBE", "starting_structure": "a calculated one from the Materials Project"}, "values": {"longitudinal_sound_speed_of_a_polycrystal_in_km/s": 6.82, "shear_sound_speed_of_a_polycrystal_in_km/s": 3.51, "Debye_mean_of_the_sound_speeds_in_km/s": 3.9, "highest_sound_speed_in_any_direction_in_km/s": 7.41, "lowest_sound_speed_in_any_direction_in_km/s": 3.17, "acoustic_impedance_of_a_polycrystal_in_MRayl": 41.6, "Debye_temperature_from_the_elastic_constants_in_K": 523, "least_lattice_thermal_conductivity_at_300_K_by_Cahill's_model_in_W/(m_K)": 1.26, "lattice_thermal_conductivity_at_300_K_by_Slack's_formula_in_W/(m_K)": null}, "notes_on_the_results": {"notes": ["Sound, from the elastic constants by the DFT code's PBE: in a polycrystal 6.82 km/s lengthwise and 3.51 in shear, from a bulk modulus of 183 GPa, a shear modulus of 75.0 GPa and a density of 6.09 g/cm³. Its acoustic impedance is 41.6 MRayl.", "The three waves' speeds in km/s are 6.77, 4.56 and 3.17 along a; 6.65, 3.17 and 3.17 along c. Over all directions they range from 3.17 to 7.41.", "Debye temperature: 523 K, from a mean speed of 3.90 km/s, which is over the single crystal's directions and weights the slowest waves most.", "Cahill's model gives 1.26 W/(m K) at 300 K for the conductivity that its lattice would have as a glass, which is roughly the least that it could have.", "In PBE it is a metal, whose electrons carry and scatter heat, so Slack's estimate is left out."]}, "run_times": {"this_calculation": ["PBE relaxation in a fixed cell for the elastic constants, 4 runs (6 atoms, 19×19×19 k-mesh): from 28 s (5 steps) to 77 s (4 steps) on 16 vCPUs, summing to 3.7 min."]}}